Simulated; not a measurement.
{"title": "Diffusion of Nb through AuAl₂, by Al vacancies", "series": ["Guests in AuAl₂, on the Al site", "Nb in intermetallic compounds, on a host atom's site"], "method": "Plane-wave PAW DFT in our DFT code, in a neutral periodic cell of the ideal crystal, of fixed size, at 0 K, with no zero-point energy or spin–orbit coupling. The learned potential PET-MAD-S 1.6 proposed starting structures, and gives none of the values. r²SCAN relaxed them with quicker settings: a 2×2×2 k-mesh, a smearing of 0.2 eV, coarser grids, larger cores for a host's late metals, and plane waves that fade out around 390 eV. r²SCAN's energies are single points at those structures, on a 6×6×6 mesh (interpolated from a coarser one) with that cutoff at 450 eV and a search for lower electronic and magnetic states, and are extrapolated from a smearing of 0.1 eV to none. PBEsol, RPBE and optB86b-vdW gave single points on the coarse mesh, with spin only where r²SCAN has moments and with those structures stretched to each one's own lattice, and take r²SCAN's correction for the mesh.", "search": "The potential found 15 forms and tried 80 paths between them. r²SCAN then made 19 relaxations, screened the saddles that could matter by single points, and made 9 climbing-image elastic bands, from bent starts. No saddle's vibrations were calculated. The search allows one vacancy, within 5.5 Å of the guest, and at most one host atom on a wrong site, so it leaves out clusters of vacancies. This is diffusion through the perfect lattice, while in a real film grain boundaries are often much faster.", "definitions": "The migration barrier is the highest saddle of the lowest path found on which the guest can travel without end, over the defect's lowest form. The pair has to travel as a whole, so the vacancy must also get round the guest, or leave it and come back. A binding energy is positive where the two attract. The activation energies are the highest saddle over the lone guest on its site, with and without the cost of making the vacancy, and hold at low temperature while few guests are paired. But where a vacancy costs less than the binding energy, most guests on these sites are paired in equilibrium, so the one with equilibrium vacancies counts from the pair, and equals the migration barrier. Clusters aren't allowed for. A guest that prefers another sort of site has to pay that difference too. A removed host atom goes to a reservoir at either of two limits. Each is where the host meets that pure element (face-centred cubic Au; face-centred cubic Al) or, if that comes first, where the other element's vacancies cost nothing. Each method has its own limits, which are named as in r²SCAN. These are outer bounds, which ignore antisites, the host's other compounds and any that the guest would form. A relaxation volume is by how much the defect would swell a free crystal, and directions are on the conventional cell's three axes.", "known_errors": "Against measurements, the main method's activation energies with equilibrium vacancies, taken at a pure element's chemical potential or midway between the two and not at these records' narrower limits, were 51% off on average (2.25 eV, and at worst 101% too high, for Mo in MoSi₂) for 10 cases in TiC, ZrC, NbC, NiAl, MoSi₂, TiSi₂, CoSi₂ and TiN, and 9 were too high. That misses our mark for the values. The other functionals erred alike. The cell's size and the search's limits explain a part. The rest, which wasn't tested, is probably that real samples are off stoichiometry, and diffuse by clusters of defects or along boundaries. So diffusion in a real film may be many decades faster. The barrier wasn't checked apart from the other terms. In tests, a final mesh 1.6 times as dense moved 9 barriers by 0.01 eV on average (0.4% of their size, and 0.03 eV at most), and 21 vacancies' formation energies by 0.03 eV on average (1.4% of their size, and 0.13 eV at most). Cells of twice the size moved 14 barriers by 0.09 eV on average (3.0% of their size, and 0.39 eV at most), and 12 vacancies' formation energies by 0.07 eV on average (2.3% of their size, and 0.29 eV at most). VASP in our DFT code's place moved 7 barriers by 0.01 eV on average (0.3% of their size, and 0.02 eV at most), and 4 vacancies' formation energies by 0.01 eV on average (0.3% of their size, and 0.02 eV at most). The search can miss a lower path or form. Of 53 routes that a test searched again, twice as hard and with other potentials, 4 ended with a saddle or a resting form over 0.1 eV lower, and 2 with one that much higher, by up to 23% of the barrier. Binding energies are less sure in proportion. The denser mesh moved 7 of them by 0.03 eV on average (9% of their size, and 0.06 eV at most), and the larger cells moved 10 by 0.04 eV (10%, and 0.14 eV at most).", "host": {"name": "AuAl₂", "structure": "fluorite", "space_group": "Fm-3m (225)", "r²SCAN lattice constants, Å": [6.012, 6.012, 6.012], "r²SCAN bulk modulus, GPa": 118, "supercell": "96 sites, at least 12.02 Å from their images", "formation energy, eV per atom": {"r²SCAN": -0.48, "PBEsol": -0.45, "RPBE": -0.42, "optB86b-vdW": -0.44}, "r²SCAN mean Bader charges, e": {"Au": -3.81, "Al": 1.9}, "r²SCAN chemical potentials, in eV from the pure elements'": {"Au-rich": {"Au": 0.0, "Al": -0.73}, "Al-rich": {"Au": -1.45, "Al": 0.0}}}, "values": {"migration barrier, eV": {"r²SCAN": 1.53, "PBEsol": 1.46, "RPBE": 1.54, "optB86b-vdW": 1.44}, "vacancy's formation energy, eV": {"against pure Al": {"r²SCAN": 1.9, "PBEsol": 1.92, "RPBE": 1.49, "optB86b-vdW": 1.74}, "Au-rich": {"r²SCAN": 1.18, "PBEsol": 1.24, "RPBE": 0.86, "optB86b-vdW": 1.08}, "Al-rich": {"r²SCAN": 1.9, "PBEsol": 1.92, "RPBE": 1.49, "optB86b-vdW": 1.74}}, "activation energy with equilibrium vacancies, eV": {"Au-rich": {"r²SCAN": 2.22, "PBEsol": 2.18, "RPBE": 1.74, "optB86b-vdW": 1.98}, "Al-rich": {"r²SCAN": 2.95, "PBEsol": 2.86, "RPBE": 2.37, "optB86b-vdW": 2.64}}, "binding energy of the lowest pair, eV": {"PBEsol": 0.52, "RPBE": 0.65, "optB86b-vdW": 0.54}, "activation energy at a fixed concentration of vacancies, eV": {"PBEsol": 0.94, "RPBE": 0.88, "optB86b-vdW": 0.9}, "r²SCAN binding energy of a pair 5.21 Å apart, partly with the quicker settings, eV": 0.01, "the path's highest hop that moves the guest": {"in which": "the guest moves 2.26 Å", "its top over the lowest pair, eV": {"r²SCAN": 1.53, "PBEsol": 1.46, "RPBE": 1.54, "optB86b-vdW": 1.44}}, "directions": "That barrier is for travel in all three dimensions."}, "rates": {"about": "Each is log₁₀ of a rate in s⁻¹, as ν exp(−E/kT) with that functional's energy. ν is 3.8 THz, the frequency in a sine-shaped well of the limiting hop's r²SCAN height, length and mass. That leaves out the entropy and the number of equivalent hops, which can add two or more decades, and an error of 0.1 eV is 0.75 decades at 400 °C.", "one pair's passages over the highest saddle": {"100 °C": {"r²SCAN": -8.1, "PBEsol": -7.2, "RPBE": -8.2, "optB86b-vdW": -6.9}, "400 °C": {"r²SCAN": 1.1, "PBEsol": 1.6, "RPBE": 1.1, "optB86b-vdW": 1.8}, "800 °C": {"r²SCAN": 5.4, "PBEsol": 5.7, "RPBE": 5.4, "optB86b-vdW": 5.8}}}, "the lowest form, in r²SCAN": {"form": "The guest lies off the sites, 2.6 Å from the nearest. Empty sites: Al (2.6 Å from the guest), Al (2.6 Å from the guest).", "guest's nearest atoms' distances, Å": {"Al": [2.71, 2.71, 2.71, 2.71, 2.71, 2.71], "Au": [2.99, 2.99, 2.99, 2.99, 2.99, 2.99]}, "guest's Bader charge, e": 0.58, "guest's Bader volume, Å³": 17.1, "guest's moment, μB": 0.0, "relaxation volume, Å³": 1.7, "atoms around the guest (x y z from it, Å)": "Al -1.60 1.50 -1.60; Al 1.50 -1.60 -1.60; Al 1.60 1.60 -1.50; Al -1.60 -1.60 1.50; Al -1.50 1.60 1.60; Al 1.60 -1.50 1.60; Au 0.01 0.01 -2.99; Au -0.01 2.99 -0.01; Au 2.99 -0.01 -0.01; Au -2.99 0.01 0.01; Au -0.01 -0.01 2.99; Au 0.01 -2.99 0.01"}, "the highest saddle, in r²SCAN": {"on a hop in which": "the guest moves 2.26 Å", "guest's nearest atoms' distances, Å": {"Au": [2.61, 2.62, 2.77], "Al": [2.83, 2.83, 3.27, 3.27]}, "guest's Bader charge, e": 1.09, "guest's Bader volume, Å³": 19.3, "guest's moment, μB": 0.59, "relaxation volume, Å³": 1.6, "atoms around the guest (x y z from it, Å)": "Au 2.25 0.61 -1.18; Au -1.19 0.61 2.25; Au -1.02 -2.37 -1.01; Al 0.55 -0.96 -2.60; Al -2.60 -0.96 0.56; Al 0.50 2.06 -2.48; Al -2.49 2.06 0.51; Au 1.92 -2.35 1.92"}, "path": {"about": "Energies here are r²SCAN's with the quicker settings, over form A, which is the lowest with the final ones. These hops can be repeated without end, and each round advances the guest by 4.25 Å along [1 -1 0] on average.", "forms": {"A": {"energy, eV": 0.0, "form": "The guest lies off the sites, 2.6 Å from the nearest. Empty sites: Al (2.6 Å from the guest), Al (2.6 Å from the guest)."}, "B": {"energy, eV": 0.02, "form": "The guest lies off the sites, 2.54 Å from the nearest. Empty sites: Al (2.5 Å from the guest), Al (2.5 Å from the guest)."}, "C": {"energy, eV": 0.15, "form": "The guest lies off the sites, 2.35 Å from the nearest. Empty sites: Al (2.3 Å from the guest), Al (2.3 Å from the guest)."}, "D": {"energy, eV": 0.58, "form": "The guest is on a site of Al, 0.13 Å from its centre. Empty site: Al (2.9 Å from the guest)."}}, "hops": [{"from": "A", "to": "B", "in which": "an atom of Al moves 3.01 Å", "top, eV": 0.97}, {"from": "B", "to": "C", "in which": "an atom of Al moves 3.08 Å", "top, eV": 1.19}, {"from": "C", "to": "D", "in which": "the guest moves 2.26 Å", "top, eV": 1.56}, {"from": "D", "to": "C", "in which": "the guest moves 2.26 Å", "top, eV": 1.56}, {"from": "C", "to": "B", "in which": "an atom of Al moves 3.08 Å", "top, eV": 1.19}, {"from": "B", "to": "A", "in which": "an atom of Al moves 3.01 Å", "top, eV": 0.97}]}, "run_times": ["r²SCAN relaxation of the perfect supercell, in our DFT code (96 atoms): 43 s on 16 vCPUs (AMD EPYC).", "r²SCAN single points at the full cutoff, on the fine mesh with a search for lower electronic states, and on the coarse mesh, in our DFT code, 6 runs (95 to 96 atoms): 23 to 31 s each on one H100.", "single points in PBEsol, RPBE, optB86b-vdW, in our DFT code, 4 runs (95 to 96 atoms): 9 to 36 s each on one H100.", "relaxations of a reference crystal or molecule in each functional, in our DFT code, 8 runs (1 to 3 atoms): 4 to 14 s each on 8 vCPUs (AMD EPYC, Intel Xeon).", "a search for forms and paths with the learned potential PET-MAD-S 1.6, which only proposes structures (95 atoms): 664 s on 8 vCPUs (Intel Xeon).", "a stretch of the search for the lowest path, which is many r²SCAN relaxations and elastic bands, in our DFT code (95 atoms): 447 s on one H100.", "a search for single sites' forms with the learned potential PET-MAD-S 1.6, which only proposes structures, 2 runs (95 to 96 atoms): 47 to 202 s each on 4 vCPUs (Intel Xeon).", "r²SCAN relaxations of one site, in our DFT code, 2 runs (95 to 96 atoms): 123 to 148 s each on 8 vCPUs (AMD EPYC, AMD EPYC 9755)."]}